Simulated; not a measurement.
{"series": "The size of Mn on a site of Ni in metals", "what_changes": "the host", "about": "These values are gathered from the members' own records, and the series may have further members that aren't given here. A pair of members is compared in the methods that have both. The methods disagree on it if two put it in opposite orders, each by more than any stated margin, and it's otherwise too close to tell if one is within that margin. Signs are counted likewise. A percentage is null where the mean size is within the margin. Agreement between methods doesn't show that they're right.", "quantities": [{"quantity": "the relaxation volume, in Å³", "methods_and_checks": ["Plane-wave PAW DFT, from supercells' stresses, with each method on its own lattice. On about 4×4×4 k-points the main method (PBEsol, or RPBE in Fe, Co and Ni) missed 63 measured volumes of solutes and vacancies in elemental metals by just over 25% of their mean size on average, with every clear sign right, which narrowly fails a mark that was set beforehand. It was worst in iron and for both vacancies that were checked, whose contractions came out about twice the measured ones. No compound was checked. The series' departures from straight lines depend on the k-mesh, and are unsure."], "members": [{"member": "B2 NiAl", "PBEsol": 0.6, "r²SCAN": 4.8, "RPBE": 0.8}, {"member": "fluorite-type NiSi2", "PBEsol": -4.8, "r²SCAN": -5.1, "RPBE": -5.2}, {"member": "orthorhombic NiSi", "PBEsol": 1.2, "r²SCAN": 1.8, "RPBE": 1.2}], "agreement": {"margin": 0.7, "all methods": {"on_each_member's_sign": {"agree": 2, "disagree": 0, "too_close_to_tell": 1}, "on_each_pair's_order": {"agree": 2, "disagree": 0, "too_close_to_tell": 1}}, "r²SCAN against PBEsol": {"on_each_member's_sign": {"agree": 2, "disagree": 0, "too_close_to_tell": 1}, "on_each_pair's_order": {"agree": 2, "disagree": 0, "too_close_to_tell": 1}, "mean_difference": 1.5, "mean_absolute_difference_as_percent_of_the_mean_size": 77.3, "mean_absolute_difference_in_changes_between_members_as_percent_of_their_mean_size": 75.0}, "RPBE against PBEsol": {"on_each_member's_sign": {"agree": 2, "disagree": 0, "too_close_to_tell": 1}, "on_each_pair's_order": {"agree": 2, "disagree": 0, "too_close_to_tell": 1}, "mean_difference": -0.0667, "mean_absolute_difference_as_percent_of_the_mean_size": 9.1, "mean_absolute_difference_in_changes_between_members_as_percent_of_their_mean_size": 10.0}}}]}